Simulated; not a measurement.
{"molecule": "MoO2S", "what": "How dioxosulfidomolybdenum ionises, takes up an electron and breaks into ions, in the gas", "formula": "MoO2S", "about": "Each species is calculated as one molecule in vacuum, in its lowest form found. Molecules are chosen to fill series, and some have never been made.", "series": ["The ions of MoOₙS, in the gas", "The ions of MoO₃₋ₙSₙ, in the gas", "Ions by the loss of O from MoO₃₋ₙSₙ, in the gas", "Ions by the loss of S from MoOₙS, in the gas", "Ions by the loss of S from MoO₃₋ₙSₙ, in the gas"], "method": {"program": "PySCF 2.15.1, with density fitting. Our own code converges most of its orbitals, by direct minimisation, moves the atoms, and does some of its sums in a faster order.", "structures": "Relaxed in ωB97X-D3(BJ) and def2-TZVP (def2-SVP on C and H past 12 atoms), with core potentials beyond Kr, and with diffuse s and p functions for an anion. Differences of its forces gave the harmonic vibrations. Hirshfeld's charges and spins rest on spherical, spin-restricted Hartree–Fock atoms in their ground configurations, with fractional fillings.", "search": "A neutral's shapes, conformers and spins were searched with the learned potential OrbMol-v2, and then with DFT. Each ion was relaxed in its likely spins, first in def2-SVP, from the neutral's structure, from forms that the potential proposed and, with up to 8 atoms, from stretched and bent ones. It's the lowest form that any start reached, even if its bonds changed. Other isomers weren't searched for, and may lie lower.", "energies": "Differences of single points on those structures, with all electrons and scalar relativity (X2C), in x2c-TZVPPall with diffuse s, p and d functions (on H, x2c-TZVPall with a diffuse s). Each electronic state is the lowest found in ωB97X-D3(BJ), and the other methods start from it. Open shells are unrestricted, and so is a singlet where that was found to lower it. The main method is ωB97M-V, whose VV10 term is added after convergence, and B2GP-PLYP is a double hybrid. Each species has the spin that is lowest in ωB97M-V, unless all three other functionals put another lower. PBE0, and r²SCAN more so, tend to spread a hole or an extra electron too widely, which makes such ions too stable. An anion counts only if it holds its electron, in ωB97M-V and at its own structure, since the energy of one that doesn't depends on the basis.", "CCSD(T)": "On BHandHLYP's determinant of the same state, in x2c-QZVPPall with diffuse s to f functions (on H, x2c-TZVPPall with diffuse s and p). The empty orbitals are cut to the natural ones with fillings over about 10⁻⁴, and MP2 adds the rest. The valence is correlated, with the outer core of groups 1 to 12 and the filled d shell of groups 13 and 14. It isn't extrapolated to a complete basis.", "shared_terms": "Every method's value includes the same spin–orbit shift, from two-component X2C with Boettger's screening, in a split-valence basis, with 30% exact and 70% non-collinear Slater exchange, whose spin part is scaled where a transition metal's spin would otherwise change. In tests that scaling itself lowered a state by up to 0.14 eV (2% of an ionisation energy), and which states had it isn't recorded. The shift can also miss much of a degenerate level's lowering, which matters most in small radicals of heavy metals. Adiabatic values and thresholds are for 0 K, with the same unscaled zero-point energies. Vertical ones have none. An affinity is positive where the anion lies below the neutral.", "neutrals_whose_search_was_refined_in_PBE0-D3(BJ)_in_dft": ["MoO2"]}, "checks_against_measurements": ["On 24 measured vertical ionisation energies of transition metals' compounds (d⁰ and d¹⁰ halides and oxides, metallocenes and two carbonyls), ωB97M-V is off by a mean of 0.22 eV (2.3%), which passes the limit of 5% that was set beforehand, as do its trends. It had no case like this one, so this counts as unchecked.", "On 23 measured adiabatic ionisation energies of transition metals' compounds (small oxides, carbonyls, Cp compounds and three monofluorides), ωB97M-V is off by a mean of 0.22 eV (2.9%), which passes the limit of 5% that was set beforehand, as do its trends. It had no case like this one, so this counts as unchecked.", "On 36 measured adiabatic electron affinities of transition metals' compounds (mostly oxides and carbonyls, with only two halides), ωB97M-V is off by a mean of 0.20 eV (9.8%), which passes the limit of 12% that was set beforehand, as do its trends. It had no case like this one, so this counts as unchecked.", "On 14 measured vertical detachment energies (two thirds of them of metal halides' closed-shell anions), ωB97M-V is off by a mean of 0.13 eV (2.7%), but that is too few to judge. It gave no value for 1 more. Its mean signed error is -2.0%, and its largest is 0.22 eV. Its differences between related molecules are 17% off, and 5 of the 5 that are clearly not zero have the right sign. The other methods' mean errors are PBE0-D3(BJ) 11.1% on 14, r²SCAN-D4 15.0% on 14, B2GP-PLYP-D3(BJ) 5.4% on 14, CCSD(T) 1.2% on 14.", "On 16 measured thresholds of dissociative ionisation (of halomethanes, three hydrides and three carbonyls), ωB97M-V is off by a mean of 0.25 eV (2.1%), which passes the limit of 3% that was set beforehand, as do its trends. It had no case like this one, so this counts as unchecked.", "Vertical affinities and the other thresholds have no check of their own."], "check_of_the_search": "120 of these molecules, of up to 25 atoms, were drawn at random and calculated again from other starts, with twice the search. Of 63 main-group ones, 59 kept their ionisation energies and adiabatic affinity within 0.05 eV (about 0.5% of an ionisation energy), and in 1 a value changed by over 0.2 eV or only one search found the ion. Of 57 with a transition metal, 54 kept their ionisation energies and adiabatic affinity within 0.05 eV (about 0.5% of an ionisation energy), and in none a value changed by over 0.2 eV or only one search found the ion.", "check_in_a_second_code": "Psi4 1.11 repeated ωB97M-V's single points for 56 small molecules drawn at random, from its own first guess and with no search for the electronic state. Of 99 adiabatic ionisation energies and affinities, 88 agree within 0.02 eV (about 0.2% of an ionisation energy, or 1% of an affinity), and 9 differ by over 0.1 eV. In 8 of those Psi4's total energies are the higher, as they would be if it stopped in a higher state. The median difference is 0.3 meV. ", "doubts": ["Some of these results are doubtful; see the notes after them."], "ionisation": {"vertical_ionisation_energy": {"eV": {"ωB97M-V": 9.82, "PBE0-D3(BJ)": 9.8, "r²SCAN-D4": 9.75, "B2GP-PLYP-D3(BJ)": 10.17, "CCSD(T)": 9.82}, "agreement": "They agree on its sign, and span 0.42 eV (4% of ωB97M-V's).", "of_which_eV": {"spin–orbit": 0.0}}, "adiabatic_ionisation_energy": {"eV": {"ωB97M-V": 9.51, "PBE0-D3(BJ)": 9.49, "r²SCAN-D4": 9.48, "B2GP-PLYP-D3(BJ)": 9.54, "CCSD(T)": 9.55}, "agreement": "They agree on its sign, and span 0.07 eV (1% of ωB97M-V's).", "of_which_eV": {"zero-point": 0.0, "spin–orbit": 0.0}}, "the_ion's_relaxation_from_the_neutral's_structure_in_ωB97M-V_eV": -0.3, "the_orbital_that_is_emptied_in_ωB97M-V": {"percent_on": {"S 3p": 83, "O 2p": 13}, "rms_radius_Å": 1.6, "without_that_electron_it_is_a": "doublet"}}, "attachment": {"vertical_electron_affinity": {"eV": {"ωB97M-V": 3.23, "PBE0-D3(BJ)": 3.16, "r²SCAN-D4": 3.06, "B2GP-PLYP-D3(BJ)": 2.85, "CCSD(T)": 3.04}, "agreement": "They agree on its sign, and span 0.38 eV (12% of ωB97M-V's).", "of_which_eV": {"spin–orbit": 0.0}}, "adiabatic_electron_affinity": {"eV": {"ωB97M-V": 3.54, "PBE0-D3(BJ)": 3.41, "r²SCAN-D4": 3.29, "B2GP-PLYP-D3(BJ)": 3.12, "CCSD(T)": 3.38}, "agreement": "They agree on its sign, and span 0.42 eV (12% of ωB97M-V's).", "of_which_eV": {"zero-point": 0.03, "spin–orbit": 0.0}}, "anion's_vertical_detachment_energy": {"eV": {"ωB97M-V": 3.81, "PBE0-D3(BJ)": 3.77, "r²SCAN-D4": 3.64, "B2GP-PLYP-D3(BJ)": 3.41, "CCSD(T)": 3.64}, "agreement": "They agree on its sign, and span 0.40 eV (10% of ωB97M-V's).", "of_which_eV": {"spin–orbit": 0.0}}, "the_ion's_relaxation_from_the_neutral's_structure_in_ωB97M-V_eV": -0.28, "the_extra_electron's_orbital_in_the_relaxed_anion_in_ωB97M-V": {"percent_on": {"Mo 4d": 62, "Mo 5s": 19, "O 2p": 14}, "rms_radius_Å": 1.5, "without_that_electron_it_is_a": "singlet"}}, "breaking": {"a_threshold_is": "The least energy that an electron has to bring, for two parts at rest in their lowest forms. An ion can appear later than that, since no barrier or rate of breaking is calculated, and attachment happens only at the molecule's resonances, which aren't calculated either. A negative threshold means that the step gives out energy. To break a bond into neutrals or an ion pair, an electron usually has to excite the molecule first, which can take several eV more than the energy given. Only the breaks that are listed were calculated, and another, such as one within a ligand or the loss of H2 or HX, may need less.", "breaks": [{"parts": [{"species": "MoOS", "name": "oxosulfidomolybdenum", "spins": {"MoOS": "triplet", "MoOS⁺": "doublet", "MoOS⁻": "quartet"}, "in_ωB97M-V_eV": {"adiabatic ionisation energy": 8.34, "adiabatic electron affinity": 2.42}}, {"species": "O", "name": "oxygen atom", "spins": {"O": "triplet", "O⁺": "quartet", "O⁻": "doublet"}, "in_ωB97M-V_eV": {"adiabatic ionisation energy": 13.79, "adiabatic electron affinity": 1.47}}], "thresholds": [{"bond dissociation energy at 0 K": "MoO2S → MoOS + O", "eV": {"ωB97M-V": 5.61, "PBE0-D3(BJ)": 5.62, "r²SCAN-D4": 6.02, "B2GP-PLYP-D3(BJ)": 6.12, "CCSD(T)": 5.93}, "agreement": "They agree on its sign, and span 0.51 eV (9% of ωB97M-V's).", "of_which_eV": {"zero-point": -0.1, "spin–orbit": 0.0}}, {"dissociative ionisation": "e⁻ + MoO2S → MoOS⁺ + O + 2 e⁻", "eV": {"ωB97M-V": 13.95, "PBE0-D3(BJ)": 14.0, "r²SCAN-D4": 14.36, "B2GP-PLYP-D3(BJ)": 14.19, "CCSD(T)": 14.13}, "agreement": "They agree on its sign, and span 0.41 eV (3% of ωB97M-V's).", "of_which_eV": {"zero-point": -0.09, "spin–orbit": 0.0}, "dissociation_energy_of_MoO2S⁺_into_these_in_ωB97M-V_eV": 4.44}, {"dissociative ionisation": "e⁻ + MoO2S → MoOS + O⁺ + 2 e⁻", "eV": {"ωB97M-V": 19.4, "PBE0-D3(BJ)": 19.45, "r²SCAN-D4": 19.71, "B2GP-PLYP-D3(BJ)": 19.77, "CCSD(T)": 19.44}, "agreement": "They agree on its sign, and span 0.37 eV (2% of ωB97M-V's).", "of_which_eV": {"zero-point": -0.1, "spin–orbit": 0.0}, "dissociation_energy_of_MoO2S⁺_into_these_in_ωB97M-V_eV": 9.89}, {"dissociative attachment": "e⁻ + MoO2S → MoOS⁻ + O", "eV": {"ωB97M-V": 3.19, "PBE0-D3(BJ)": 3.25, "r²SCAN-D4": 3.72, "B2GP-PLYP-D3(BJ)": 3.95, "CCSD(T)": 3.58}, "agreement": "They agree on its sign, and span 0.76 eV (24% of ωB97M-V's).", "of_which_eV": {"zero-point": -0.11, "spin–orbit": 0.0}, "dissociation_energy_of_MoO2S⁻_into_these_in_ωB97M-V_eV": 6.73}, {"dissociative attachment": "e⁻ + MoO2S → MoOS + O⁻", "eV": {"ωB97M-V": 4.14, "PBE0-D3(BJ)": 4.25, "r²SCAN-D4": 4.53, "B2GP-PLYP-D3(BJ)": 4.74, "CCSD(T)": 4.54}, "agreement": "They agree on its sign, and span 0.60 eV (14% of ωB97M-V's).", "of_which_eV": {"zero-point": -0.1, "spin–orbit": 0.0}, "dissociation_energy_of_MoO2S⁻_into_these_in_ωB97M-V_eV": 7.69}, {"ion pair": "e⁻ + MoO2S → MoOS⁺ + O⁻ + e⁻", "eV": {"ωB97M-V": 12.48, "PBE0-D3(BJ)": 12.64, "r²SCAN-D4": 12.87, "B2GP-PLYP-D3(BJ)": 12.82, "CCSD(T)": 12.74}, "agreement": "They agree on its sign, and span 0.39 eV (3% of ωB97M-V's).", "of_which_eV": {"zero-point": -0.09, "spin–orbit": 0.0}}]}, {"parts": [{"species": "MoO2", "name": "molybdenum dioxide", "spins": {"MoO2": "triplet", "MoO2⁺": "doublet", "MoO2⁻": "quartet"}, "in_ωB97M-V_eV": {"adiabatic ionisation energy": 8.63, "adiabatic electron affinity": 2.09}}, {"species": "S", "name": "sulfur atom", "spins": {"S": "triplet", "S⁺": "quartet", "S⁻": "doublet"}, "in_ωB97M-V_eV": {"adiabatic ionisation energy": 10.38, "adiabatic electron affinity": 2.13}}], "thresholds": [{"bond dissociation energy at 0 K": "MoO2S → MoO2 + S", "eV": {"ωB97M-V": 4.01, "PBE0-D3(BJ)": 4.14, "r²SCAN-D4": 4.38, "B2GP-PLYP-D3(BJ)": 4.48, "CCSD(T)": 4.27}, "agreement": "They agree on its sign, and span 0.47 eV (12% of ωB97M-V's).", "of_which_eV": {"zero-point": -0.07, "spin–orbit": -0.01}}, {"dissociative ionisation": "e⁻ + MoO2S → MoO2⁺ + S + 2 e⁻", "eV": {"ωB97M-V": 12.64, "PBE0-D3(BJ)": 12.83, "r²SCAN-D4": 13.03, "B2GP-PLYP-D3(BJ)": 13.08, "CCSD(T)": 12.73}, "agreement": "They agree on its sign, and span 0.44 eV (3% of ωB97M-V's).", "of_which_eV": {"zero-point": -0.06, "spin–orbit": -0.01}, "dissociation_energy_of_MoO2S⁺_into_these_in_ωB97M-V_eV": 3.12}, {"dissociative ionisation": "e⁻ + MoO2S → MoO2 + S⁺ + 2 e⁻", "eV": {"ωB97M-V": 14.39, "PBE0-D3(BJ)": 14.54, "r²SCAN-D4": 14.76, "B2GP-PLYP-D3(BJ)": 14.74, "CCSD(T)": 14.52}, "agreement": "They agree on its sign, and span 0.37 eV (3% of ωB97M-V's).", "of_which_eV": {"zero-point": -0.07, "spin–orbit": 0.0}, "dissociation_energy_of_MoO2S⁺_into_these_in_ωB97M-V_eV": 4.88}, {"dissociative attachment": "e⁻ + MoO2S → MoO2⁻ + S", "eV": {"ωB97M-V": 1.92, "PBE0-D3(BJ)": 2.09, "r²SCAN-D4": 2.42, "B2GP-PLYP-D3(BJ)": 2.6, "CCSD(T)": 2.2}, "agreement": "They agree on its sign, and span 0.68 eV (35% of ωB97M-V's).", "of_which_eV": {"zero-point": -0.08, "spin–orbit": -0.01}, "dissociation_energy_of_MoO2S⁻_into_these_in_ωB97M-V_eV": 5.46}, {"dissociative attachment": "e⁻ + MoO2S → MoO2 + S⁻", "eV": {"ωB97M-V": 1.88, "PBE0-D3(BJ)": 2.07, "r²SCAN-D4": 2.25, "B2GP-PLYP-D3(BJ)": 2.47, "CCSD(T)": 2.24}, "agreement": "They agree on its sign, and span 0.59 eV (31% of ωB97M-V's).", "of_which_eV": {"zero-point": -0.07, "spin–orbit": -0.03}, "dissociation_energy_of_MoO2S⁻_into_these_in_ωB97M-V_eV": 5.42}, {"ion pair": "e⁻ + MoO2S → MoO2⁺ + S⁻ + e⁻", "eV": {"ωB97M-V": 10.51, "PBE0-D3(BJ)": 10.76, "r²SCAN-D4": 10.9, "B2GP-PLYP-D3(BJ)": 11.08, "CCSD(T)": 10.71}, "agreement": "They agree on its sign, and span 0.57 eV (5% of ωB97M-V's).", "of_which_eV": {"zero-point": -0.06, "spin–orbit": -0.02}}]}], "notes": ["In ωB97M-V the lowest dissociative ionisation here is e⁻ + MoO2S → MoO2⁺ + S + 2 e⁻, at 12.64 eV. It's the lowest in the other methods too.", "In ωB97M-V the lowest dissociative attachment here is e⁻ + MoO2S → MoO2 + S⁻, at 1.88 eV. Another is lower in CCSD(T)."]}, "structures": [{"species": "MoO2S", "spin": "singlet", "starts_relaxed": {"by the learned potential": 16, "by DFT": 5}, "in_ωB97X-D3(BJ)": {"parts": [{"part": "Mo", "count": 1, "Hirshfeld_charge_e": 0.96}, {"part": "O", "count": 2, "distances_Å": {"Mo–O": 1.679}, "Hirshfeld_charge_e": -0.34}, {"part": "S", "count": 1, "distances_Å": {"Mo–S": 2.121}, "Hirshfeld_charge_e": -0.27}], "angles_degrees": {"O–Mo–O": [111], "O–Mo–S": [111, 112]}, "zero_point_energy_eV": 0.214, "harmonic_wavenumbers_cm⁻¹": "203 252 337 590 1016 1058", "atoms_Å": "Mo 0.000 0.000 0.000; O 0.561 -1.526 -0.421; O -1.250 0.486 -1.011; S 1.572 1.423 0.035"}}, {"species": "MoO2S⁺", "spin": "doublet", "⟨S²⟩_in_ωB97M-V": 0.76, "starts_relaxed": {"by the learned potential": 20, "by DFT": 8}, "in_ωB97X-D3(BJ)": {"parts": [{"part": "Mo", "count": 1, "Hirshfeld_charge_e": 1.2, "Hirshfeld_spin": -0.05}, {"part": "O", "count": 2, "distances_Å": {"Mo–O": 1.645}, "Hirshfeld_charge_e": -0.19, "Hirshfeld_spin": 0.06}, {"part": "S", "count": 1, "distances_Å": {"Mo–S": 2.238}, "Hirshfeld_charge_e": 0.18, "Hirshfeld_spin": 0.94}], "angles_degrees": {"O–Mo–O": [108], "O–Mo–S": [106]}, "zero_point_energy_eV": 0.213, "harmonic_wavenumbers_cm⁻¹": "186 203 358 486 1073 1126", "atoms_Å": "Mo 0.000 0.000 0.000; O 0.645 -1.298 -0.778; O -1.150 0.659 -0.975; S 1.641 1.518 0.105"}}, {"species": "MoO2S⁻", "spin": "doublet", "⟨S²⟩_in_ωB97M-V": 0.76, "starts_relaxed": {"by the learned potential": 20, "by DFT": 8}, "in_ωB97X-D3(BJ)": {"parts": [{"part": "Mo", "count": 1, "Hirshfeld_charge_e": 0.55, "Hirshfeld_spin": 1.0}, {"part": "O", "count": 2, "distances_Å": {"Mo–O": 1.714}, "Hirshfeld_charge_e": -0.49, "Hirshfeld_spin": 0.02}, {"part": "S", "count": 1, "distances_Å": {"Mo–S": 2.186}, "Hirshfeld_charge_e": -0.57, "Hirshfeld_spin": -0.03}], "angles_degrees": {"O–Mo–O": [118], "O–Mo–S": [121]}, "zero_point_energy_eV": 0.186, "harmonic_wavenumbers_cm⁻¹": "24i 211 310 538 956 986", "atoms_Å": "Mo 0.000 0.000 0.000; O 0.334 -1.676 0.139; O -1.544 0.469 -0.579; S 1.479 1.495 0.597"}}], "notes_on_the_results": {"doubts": ["ωB97M-V is 0.40 eV from CCSD(T) for e⁻ + MoO2S → MoOS + O⁻ (and over 0.35 eV for 2 more thresholds), so the main value is unsure.", "CCSD(T) is unsure, since its triples move it by 0.93 eV for e⁻ + MoO2S → MoOS⁻ + O (and over 0.6 eV for 6 more thresholds).", "In the reference determinant of CCSD(T), MoOS⁺ is a mixture of spins (⟨S²⟩ is 0.98, against 0.75 for a pure doublet), which makes CCSD(T) less sure.", "In the reference determinant of B2GP-PLYP-D3(BJ), MoO2⁺ is a mixture of spins (⟨S²⟩ is 0.91, against 0.75 for a pure doublet), which makes B2GP-PLYP-D3(BJ) less sure.", "In the reference determinant of B2GP-PLYP-D3(BJ), MoO2S⁺ at the neutral's structure is a mixture of spins (⟨S²⟩ is 1.04, against 0.75 for a pure doublet), which makes B2GP-PLYP-D3(BJ) less sure."]}, "run_times": ["search over shapes, conformers and spins, with the learned potential OrbMol-v2, 2 runs (3 to 4 atoms): 11 to 13 s each on 4 vCPUs (AMD EPYC).", "ωB97X-D3(BJ) relaxations of a neutral species, with its vibrations, and its single points in four functionals and with spin–orbit coupling, and its ions at that structure, its Hartree–Fock orbitals and its dipole in small fields, in PySCF, 5 runs (1 to 4 atoms): 23 to 627 s each on 4 vCPUs (AMD EPYC).", "CCSD(T) in a quadruple-zeta basis, in PySCF, 12 runs (3 to 4 atoms): 141 to 1,002 s each on 8 vCPUs (AMD EPYC, Intel Xeon).", "search over the ions' shapes, conformers and spins, with the learned potential OrbMol-v2, 3 runs (3 to 4 atoms): 15 to 25 s each on 4 vCPUs (AMD EPYC, Intel Xeon).", "ωB97X-D3(BJ) relaxations of a cation, with its vibrations, and its single points in four functionals and with spin–orbit coupling, in PySCF, 5 runs (1 to 4 atoms): 7 to 465 s each on 4 vCPUs (AMD EPYC).", "ωB97X-D3(BJ) relaxations of an anion, with its vibrations, and its single points in four functionals and with spin–orbit coupling, in PySCF, 5 runs (1 to 4 atoms): 10 to 548 s each on 4 vCPUs (AMD EPYC).", "CCSD(T) in a quadruple-zeta basis, in PySCF, 6 runs (1 atoms): 5 to 10 s each on 4 vCPUs (AMD EPYC)."]}